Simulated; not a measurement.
{"formula": "C10H10Cl2N2Si", "space_group": "P-1", "property": "electric field gradients and quadrupole couplings", "method": {"name": "r²SCAN+rVV10", "program": "dft", "known_error": "In our tests on 74 crystals, 83 quadrupole couplings of various elements lay typically 10% from the measured ones, and within 25% four times in five, though small ones can be far off."}, "notes": ["The gradients are for atoms at rest. Vzz is the tensor's principal value of largest size. A coupling is the size of eQVzz/h, for the isotope's tabulated quadrupole moment Q (Stone, IAEA, INDC(NDS)-0833, 2021). A site's number counts its element's sites in the structure's order.", "Our tests had no ²H, and no ¹⁴N in a molecule. Where water or a CH₃, NH₃ or NH₄ group turns, a measured coupling is an average, and can be far smaller.", "The remaining notes are on the crystal's structure and ground state.", "In a crystal of molecules, the gap in r²SCAN+rVV10 was typically 35 to 45% narrower than by G₀W₀ in our tests."], "caution": "Some of these results are doubtful; see the notes after them.", "structure": {"cell": {"a": 7.209, "b": 7.451, "c": 11.407, "alpha": 77.79, "beta": 78.04, "gamma": 64.4}, "sites": [["N", "2i", 0.1365, 0.2532, 0.3419], ["N", "2i", 0.3073, 0.2916, 0.1293], ["H", "2i", 0.051, 0.2333, 0.9038], ["H", "2i", 0.1467, 0.7563, 0.8889], ["H", "2i", 0.1521, 0.0592, 0.5009], ["H", "2i", 0.1888, 0.7116, 0.4004], ["H", "2i", 0.228, 0.2826, 0.7233], ["H", "2i", 0.3813, 0.3747, 0.5156], ["H", "2i", 0.4131, 0.9128, 0.37], ["H", "2i", 0.4455, 0.4371, 0.8396], ["H", "2i", 0.4302, 0.0481, 0.8284], ["H", "2i", 0.4553, 0.8558, 0.9975], ["Si", "2i", 0.3891, 0.064, 0.2587], ["C", "2i", 0.0367, 0.4339, 0.279], ["C", "2i", 0.0588, 0.2044, 0.4547], ["C", "2i", 0.0804, 0.6313, 0.0723], ["C", "2i", 0.1294, 0.6659, 0.4916], ["C", "2i", 0.1412, 0.4595, 0.1566], ["C", "2i", 0.15, 0.4277, 0.6719], ["C", "2i", 0.1906, 0.6248, 0.9568], ["C", "2i", 0.2353, 0.4801, 0.5561], ["C", "2i", 0.3564, 0.4476, 0.9288], ["C", "2i", 0.4124, 0.2837, 0.0182], ["Cl", "2i", 0.1819, 0.9507, 0.1955], ["Cl", "2i", 0.4255, 0.8009, 0.6812]], "relaxed_in": "r²SCAN+rVV10", "starting_structure": "a measured one from the Crystallography Open Database"}, "values": {"sites": {"N1": {"Vzz_1e21_V_per_m2": -4.47, "asymmetry": 0.17, "isotope": "14N", "quadrupole_coupling_size_MHz": 2.21, "highest_NQR_line_MHz": 1.75}, "N2": {"Vzz_1e21_V_per_m2": -4.46, "asymmetry": 0.17, "isotope": "14N", "quadrupole_coupling_size_MHz": 2.21, "highest_NQR_line_MHz": 1.75}, "H1": {"Vzz_1e21_V_per_m2": 2.84, "asymmetry": 0.07, "isotope": "2H", "quadrupole_coupling_size_MHz": 0.196, "highest_NQR_line_MHz": 0.15}, "H2": {"Vzz_1e21_V_per_m2": 2.72, "asymmetry": 0.03, "isotope": "2H", "quadrupole_coupling_size_MHz": 0.188, "highest_NQR_line_MHz": 0.142}, "H3": {"Vzz_1e21_V_per_m2": 2.7, "asymmetry": 0.06, "isotope": "2H", "quadrupole_coupling_size_MHz": 0.186, "highest_NQR_line_MHz": 0.143}, "H4": {"Vzz_1e21_V_per_m2": 2.74, "asymmetry": 0.05, "isotope": "2H", "quadrupole_coupling_size_MHz": 0.19, "highest_NQR_line_MHz": 0.145}, "H5": {"Vzz_1e21_V_per_m2": 2.79, "asymmetry": 0.07, "isotope": "2H", "quadrupole_coupling_size_MHz": 0.193, "highest_NQR_line_MHz": 0.148}, "H6": {"Vzz_1e21_V_per_m2": 2.74, "asymmetry": 0.03, "isotope": "2H", "quadrupole_coupling_size_MHz": 0.189, "highest_NQR_line_MHz": 0.143}, "H7": {"Vzz_1e21_V_per_m2": 1.31, "asymmetry": 0.09, "isotope": "2H", "quadrupole_coupling_size_MHz": 0.09, "highest_NQR_line_MHz": 0.07}, "H8": {"Vzz_1e21_V_per_m2": 2.82, "asymmetry": 0.03, "isotope": "2H", "quadrupole_coupling_size_MHz": 0.195, "highest_NQR_line_MHz": 0.148}, "H9": {"Vzz_1e21_V_per_m2": 1.27, "asymmetry": 0.11, "isotope": "2H", "quadrupole_coupling_size_MHz": 0.088, "highest_NQR_line_MHz": 0.068}, "H10": {"Vzz_1e21_V_per_m2": 2.74, "asymmetry": 0.05, "isotope": "2H", "quadrupole_coupling_size_MHz": 0.189, "highest_NQR_line_MHz": 0.144}, "Si": {"Vzz_1e21_V_per_m2": 7.13, "asymmetry": 0.73}, "C1": {"Vzz_1e21_V_per_m2": -2.33, "asymmetry": 0.81}, "C2": {"Vzz_1e21_V_per_m2": -3.23, "asymmetry": 0.98}, "C3": {"Vzz_1e21_V_per_m2": 3.05, "asymmetry": 0.22}, "C4": {"Vzz_1e21_V_per_m2": 3.39, "asymmetry": 0.19}, "C5": {"Vzz_1e21_V_per_m2": -2.32, "asymmetry": 0.84}, "C6": {"Vzz_1e21_V_per_m2": 3.19, "asymmetry": 0.22}, "C7": {"Vzz_1e21_V_per_m2": 4.3, "asymmetry": 0.16}, "C8": {"Vzz_1e21_V_per_m2": 4.3, "asymmetry": 0.12}, "C9": {"Vzz_1e21_V_per_m2": 3.3, "asymmetry": 0.13}, "C10": {"Vzz_1e21_V_per_m2": -3.27, "asymmetry": 0.98}, "Cl1": {"Vzz_1e21_V_per_m2": 13.3, "asymmetry": 0.08, "Vzz_axis": "towards a neighbouring Si", "isotope": "35Cl", "quadrupole_coupling_size_MHz": 26.2, "highest_NQR_line_MHz": 13.1}, "Cl2": {"Vzz_1e21_V_per_m2": 14.3, "asymmetry": 0.12, "Vzz_axis": "towards a neighbouring Si", "isotope": "35Cl", "quadrupole_coupling_size_MHz": 28.3, "highest_NQR_line_MHz": 14.2}}}, "ground_state": {"method": "r²SCAN+rVV10", "program": "dft", "energy_above_hull_meV_per_atom": 249, "magnetic_order": "none"}, "notes_on_the_results": {"notes": ["By Löwdin's projections, Cl1's p orbital along the axis of Vzz holds 1.68 electrons, and the two across it 1.94 each on average; Cl2's p orbital along the axis of Vzz holds 1.66 electrons, and the two across it 1.94 each on average. These counts move charge from anions to cations, so they compare only between sites with like neighbours, and to about 0.03 electron. In our tests such counts followed large changes of a gradient, but not always those of about 10%.", "Where the asymmetry is near 1, Vzz's sign and axis say little."]}, "run_times": {"this_property": ["r²SCAN+rVV10 single point with electric field gradients (50 atoms, 75 k-points): 20 s on 16 vCPUs (AMD EPYC).", "r²SCAN+rVV10 single point (50 atoms, 75 k-points): 26 s on 16 vCPUs (AMD EPYC).", "Together these used 12 vCPU-minutes."]}}